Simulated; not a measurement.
{"formula": "Y2Rh5ZnGe2", "space_group": "P4/mbm", "property": "electric field gradients and quadrupole couplings", "method": {"name": "r²SCAN", "program": "dft", "known_error": "In our tests on 74 crystals, 83 quadrupole couplings of various elements lay typically 10% from the measured ones, and within 25% four times in five, though small ones can be far off."}, "notes": ["The gradients are for atoms at rest. Vzz is the tensor's principal value of largest size. A coupling is the size of eQVzz/h, for the isotope's tabulated quadrupole moment Q (Stone, IAEA, INDC(NDS)-0833, 2021). A site's number counts its element's sites in the structure's order."], "caution": "Some of these results are doubtful; see the notes after them.", "values": {"sites": {"Y": {"Vzz_1e21_V_per_m2": -5.62, "asymmetry": 0.56}, "Rh1": {"Vzz_1e21_V_per_m2": -4.14, "asymmetry": 0.34}, "Rh2": {"Vzz_1e21_V_per_m2": 3.8, "asymmetry": 0.56}, "Zn": {"Vzz_1e21_V_per_m2": 0.23, "asymmetry": 0.0, "Vzz_axis": "along c", "isotope": "67Zn", "quadrupole_coupling_size_MHz": 0.692, "highest_NQR_line_MHz": 0.208}, "Ge": {"Vzz_1e21_V_per_m2": -2.6, "asymmetry": 0.19, "isotope": "73Ge", "quadrupole_coupling_size_MHz": 12.3, "highest_NQR_line_MHz": 2.05}}}, "structure": {"cell": {"a": 9.715, "c": 3.497}, "sites": [["Y", "4g", 0.1731, 0.6731, 0], ["Rh", "2c", 0, 0.5, 0.5], ["Rh", "8j", 0.0667, 0.2057, 0.5], ["Zn", "2a", 0, 0, 0], ["Ge", "4g", 0.3734, 0.8734, 0]], "relaxed_in": "r²SCAN", "starting_structure": "a calculated one from the Alexandria database"}, "ground_state": {"method": "r²SCAN", "program": "dft", "energy_above_hull_meV_per_atom": 40, "magnetic_order": "none"}, "notes_on_the_results": {"notes": ["At Zn, a coarser mesh of k-points changes the gradient by 10%.", "At Y, Rh1, Rh2 and Ge, a coarser mesh of k-points may change the gradient by up to a quarter, or by 0.04 × 10²¹ V/m² where it is small."]}, "run_times": {"this_property": ["r²SCAN single point with electric field gradients, 2 runs (20 atoms): 17 s (288 k-points) and 46 s (576 k-points) on 16 vCPUs (Intel Xeon)."]}}